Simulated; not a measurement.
{"formula": "TiV5W6", "space_group": "Immm", "property": "plasma frequency and Fermi velocity", "method": {"name": "r²SCAN", "program": "The DFT code and BoltzTraP2 26.3.1", "known_error": "In our tests on 28 metals, its plasma frequencies missed the measured ones by 13% in the median and were mostly too high, most of all in the magnets Fe and FeSn, at 1.7 and 2.6 times the measured."}, "notes": ["BoltzTraP2 interpolated the bands from 1331 irreducible k-points. The sums over the Fermi surface are at 300 K, without spin–orbit coupling. The plasma frequency is Drude's, unscreened. All electrons are taken to have one mean free path λ, which isn't calculated. Correlations that make electrons heavier are left out."], "values": {"plasma_frequency_eV": 6.34, "rms_fermi_velocity_1e5_m_per_s": 4.86, "resistivity_times_mean_free_path_1e-16_ohm_m2": 6.63, "lowest_plasma_frequency_eV": 5.8, "highest_plasma_frequency_eV": 7.26, "resistivity_times_mean_free_path_along_best_axis_1e-16_ohm_m2": 5.22, "resistivity_times_mean_free_path_along_worst_axis_1e-16_ohm_m2": 8.02}, "structure": {"cell": {"a": 4.352, "b": 6.17, "c": 13.087}, "sites": [["Ti", "2a", 0, 0, 0], ["V", "2d", 0.5, 0, 0.5], ["V", "4i", 0, 0, 0.3328], ["V", "4j", 0.5, 0, 0.1656], ["W", "4h", 0, 0.2441, 0.5], ["W", "8l", 0, 0.2528, 0.1689]], "relaxed_in": "r²SCAN", "starting_structure": "a calculated one from the Alexandria database"}, "ground_state": {"method": "r²SCAN", "program": "dft", "energy_above_hull_meV_per_atom": 44, "magnetic_order": "none"}, "notes_on_the_results": {"notes": ["The plasma frequency is 7.26 eV along b, 5.85 along c and 5.80 along a, with a root mean square of 6.34. On their own k-mesh, these sums have 0.95 states per eV and atom at the Fermi level.", "The resistivity times λ is 5.22 × 10⁻¹⁶ Ω m² along b, 7.33 along c and 8.02 along a, with a harmonic mean of 6.63."]}, "run_times": {"this_property": ["r²SCAN single point with band energies, 8 runs (12 atoms, 243 k-points): from 8 s (bands at 77 k-points) to 25 s (bands at 665 k-points) on 16 vCPUs (AMD EPYC), summing to 2.5 min.", "BoltzTraP2, band interpolation and Boltzmann transport, 4 runs (12 atoms, 14 bands): from 8 s (77 irreducible k-points) to 22 s (1,331 irreducible k-points) on 4 vCPUs, summing to 54 s.", "Together these used 43 vCPU-minutes."]}}